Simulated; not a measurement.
{"formula": "CsKRe2O8", "space_group": "R-3m", "property": "electric field gradients and quadrupole couplings", "method": {"name": "r²SCAN", "program": "dft", "known_error": "In our tests on 74 crystals, 83 quadrupole couplings of various elements lay typically 10% from the measured ones, and within 25% four times in five, though small ones can be far off."}, "notes": ["The gradients are for atoms at rest. Vzz is the tensor's principal value of largest size. A coupling is the size of eQVzz/h, for the isotope's tabulated quadrupole moment Q (Stone, IAEA, INDC(NDS)-0833, 2021). A site's number counts its element's sites in the structure's order. The gradients are calculated with harder PAW data than usual, which can change the gradients at elements other than Re by about a tenth.", "Spin–orbit coupling is left out, which can move the gradients at and beside Re. In our tests it moved some heavy elements' by next to nothing, and Bi's in Bi₂Se₃ by over half.", "The remaining notes are on the crystal's structure and ground state.", "The gap in r²SCAN is typically 20 to 30% too narrow, by our tests."], "values": {"sites": {"Cs": {"Vzz_1e21_V_per_m2": -2.87, "asymmetry": 0.0, "isotope": "133Cs", "quadrupole_coupling_size_MHz": 0.238, "highest_NQR_line_MHz": 0.051}, "K": {"Vzz_1e21_V_per_m2": -3.15, "asymmetry": 0.0, "isotope": "39K", "quadrupole_coupling_size_MHz": 4.59, "highest_NQR_line_MHz": 2.3}, "Re": {"Vzz_1e21_V_per_m2": 1.02, "asymmetry": 0.01, "Vzz_axis": "along c (towards a neighbouring O)", "isotope": "187Re", "quadrupole_coupling_size_MHz": 47.9, "highest_NQR_line_MHz": 14.4}, "O1": {"Vzz_1e21_V_per_m2": 2.31, "asymmetry": 0.0, "isotope": "17O", "quadrupole_coupling_size_MHz": 1.43, "highest_NQR_line_MHz": 0.429}, "O2": {"Vzz_1e21_V_per_m2": 2.3, "asymmetry": 0.06, "isotope": "17O", "quadrupole_coupling_size_MHz": 1.42, "highest_NQR_line_MHz": 0.426}}}, "structure": {"cell": {"a": 6.143, "c": 21.232}, "sites": [["Cs", "3a", 0, 0, 0], ["K", "3b", 0, 0, 0.5], ["Re", "6c", 0, 0, 0.2318], ["O", "6c", 0, 0, 0.1501], ["O", "18h", 0.1532, 0.8468, 0.2588]], "relaxed_in": "r²SCAN", "starting_structure": "a calculated one from the Alexandria database"}, "ground_state": {"method": "r²SCAN", "program": "dft", "energy_above_hull_meV_per_atom": 25, "magnetic_order": "none"}, "notes_on_the_results": {"notes": ["By Löwdin's projections, Re's d orbitals hold 4.62 electrons, and dxy + dx²−y² − (dxz + dyz)/2 − dz² is +0.01, with z along the axis of Vzz. These counts move charge from anions to cations, so they compare only between sites with like neighbours, and to about 0.03 electron. A positive imbalance makes Vzz more positive, but uneven p orbitals, which aren't counted, often outweigh it.", "The remaining notes are on the crystal's structure and ground state.", "The crystal's relaxation began in space group C2/m with 12 atoms in the primitive cell, and ended within 0.03 Å of the higher symmetry of space group R-3m."]}, "run_times": {"this_property": ["r²SCAN single point with electric field gradients (12 atoms, 180 k-points, 800 eV cutoff): 41 s on 4 vCPUs (Intel Xeon).", "r²SCAN single point (12 atoms, 180 k-points): 19 s on 4 vCPUs (Intel Xeon).", "Together these used 4.0 vCPU-minutes."]}}